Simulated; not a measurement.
{"formula": "Ag2In2TeSe3", "space_group": "C2", "property": "point defect", "of": {"defect": "N on Te's site"}, "method": {"name": "HSE06 supercell at one k-point, with the atoms held where r²SCAN+rVV10 left them after a search in PBEsol, and corrected for its size", "program": "VASP 6.6.1, with our DFT code for the band gap and the permittivities, and pydefect 0.10.1 for the correction"}, "notes": ["Charges from +1 to −1 were calculated, in a supercell of 48 atoms whose images lie 11.5 Å apart. There, at one mean-value k-point, away from Γ, VASP relaxed eight defect structures with PBEsol, and then, with r²SCAN+rVV10, the best at each charge that the defect held. A relaxation stops, often at its first step in the second functional, once it is predicted to gain under 4 meV more in the first or 8 meV in the second, and that gain is counted. One that runs out of steps may have up to 50 meV left. The size correction (after Kumagai and Oba) uses a static permittivity of 10.2 to 10.9 by axis, from our DFT code's perturbation theory with r²SCAN. That functional gives this crystal a direct gap of only 0.44 eV, so the permittivity is a rough one, from a coarse k-mesh that avoids the points of high symmetry.", "Only the nearest neighbours are listed, so longer bonds may be left out.", "The remaining notes are on the crystal's structure and ground state.", "r²SCAN+rVV10 puts Cu's and Ag's filled d levels too high, so such a compound's gap is typically 0.6 to 1.1 eV too narrow, and can close."], "caution": "Some of these results are doubtful; see the notes after them.", "values": {"host_band_gap_eV": 0.93, "stable_charges": [0, -1], "transition_levels": [{"charges": "0/-1", "above_valence_band_eV": null, "below_conduction_band_eV": null}]}, "structure": {"cell": {"a": 13.485, "b": 6.165, "c": 6.248, "beta": 116.81}, "sites": [["Ag", "4c", 0.1331, 0, 0.8679], ["In", "4c", 0.1272, 0.5196, 0.3848], ["Te", "2a", 0, 0.2526, 0], ["Se", "2b", 0, 0.7603, 0.5], ["Se", "4c", 0.2507, 0.2659, 0.7412]], "relaxed_in": "r²SCAN+rVV10", "starting_structure": "a calculated one from the Open Quantum Materials Database"}, "ground_state": {"method": "r²SCAN+rVV10", "program": "our DFT code", "energy_above_hull_meV_per_atom": 8, "magnetic_order": "none"}, "notes_on_the_results": {"notes": ["VASP then ran HSE06 on two of the defect's structures and on the perfect cell, with the atoms held. Those are the states that were stable in r²SCAN or might become so, and the hybrid hasn't tested any other charge. The valence-band top is the perfect cell's highest level, moved by r²SCAN's step from its k-point to the true top, and the gap of 0.9 eV is HSE06's by our DFT code. These values leave out spin–orbit coupling, which narrows the ground state's gap by 0.08 eV.", "A carrier that is widely spread in r²SCAN isn't shown to be localised in the hybrid. In so small a cell its exchange with itself and the size correction then make its level too deep, so that isn't settled. In our tests such acceptors came out 0.15 to 0.35 eV deeper than measured.", "As the Fermi level rises through the gap, the defect's charge goes from 0 to −1. (0/−1) isn't settled, and came out 0.10 eV above the valence-band top and 0.83 eV below the conduction-band bottom. No positive state was found to be stable in the gap.", "Counting from the valence-band top, the study from r²SCAN+rVV10's energies, in the same gap, has (0/−1) shallow, about 0.049 eV from the valence-band top by a hydrogen-like model.", "At a charge of −1, it has 2 In at 2.10 Å and 2 Ag at 2.22 Å, where Te had 2 Ag at 2.77 Å and 2 In at 2.78 Å, and lies 0.4 Å off the site, and 2 Ag atoms have moved 0.8 Å towards the defect's site. At a charge of 0, with one unpaired electron and 38% of the atoms' spin on one N, it has 2 In at 2.13 Å and 2 Ag at 2.21 Å, where Te had 2 Ag at 2.77 Å and 2 In at 2.78 Å, and lies 0.4 Å off the site, and 2 Ag atoms have moved 0.8 Å towards the defect's site."], "on_the_method": {"known_error": "Only two deep acceptors' levels were checked, which were 0.06 and 0.13 eV deeper than measured."}}, "run_times": {"this_property": ["Our DFT code, r²SCAN single point, 2 runs (8 atoms): 10 s (36 k-points) and 22 s (180 k-points) on 4 vCPUs (AMD EPYC).", "Our DFT code, r²SCAN single point with band energies (8 atoms, 96 k-points, bands at 180 k-points): 14 s on 16 vCPUs (AMD EPYC).", "Our DFT code, r²SCAN single point with band energies, 3 runs (8 atoms, 96 k-points): from 13 s (bands at 6 k-points) to 16 s (bands at 15 k-points) on 4 vCPUs (AMD EPYC), summing to 43 s.", "Our DFT code, HSE06 single point with band energies (8 atoms, 75 k-points, bands at 1 k-point): 2.5 min on 16 vCPUs (AMD EPYC).", "Our DFT code, HSE06 single point (8 atoms, 75 k-points): 1.9 min on 16 vCPUs (AMD EPYC).", "Our DFT code, r²SCAN single point with band energies (8 atoms, 75 k-points, bands at 4 k-points): 13 s on 4 vCPUs (AMD EPYC).", "Our DFT code, r²SCAN DFPT permittivity and Born charges with their ground state (8 atoms, 32 k-points): 1.9 min on 16 vCPUs (AMD EPYC).", "Our DFT code, r²SCAN DFPT Γ-point phonons with their ground state (8 atoms, 32 k-points): 12 min on 16 vCPUs (AMD EPYC).", "pydefect, finite-size charge corrections, 8 runs: 2 to 3 s each on 4 vCPUs (AMD EPYC), summing to 17 s.", "Its runs, timed or not, include those on the perfect crystal, and the semilocal search for the defect's structures."]}}